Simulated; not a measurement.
{"formula": "Ba2YTaO6", "space_group": "Fm-3m", "property": "refractive index and optical absorption", "method": {"name": "r²SCAN by independent particles, moved to HSE06's gap, without excitons, local fields, phonons or spin–orbit coupling", "program": "dft", "known_error": "In our tests on 54 crystals with direct gaps over 1.2 eV, it missed the refractive index measured below the gap by 3% on average, while Abbe numbers were about a quarter too high, and absorption near the edge was often only half the measured."}, "notes": ["The onsets share the error of HSE06's gap. In our tests on 35 oxides of early transition metals to which it gave over 4 eV, HSE06's gap was always wider than the measured one, mostly an edge of absorption, by 1.0 eV on average.", "The remaining notes are on the crystal's structure and ground state.", "In a wide-gap oxide of Ti, V, Nb, Ta, Mo or W, the gap in r²SCAN is typically 0 to 15% below the measured edge of absorption, by our tests."], "caution": "Some of these results are doubtful; see the notes after them.", "values": {"refractive_index_at_long_wavelengths": 2.01, "electronic_permittivity": 4.03, "refractive_index_at_589_nm": 2.05, "abbe_number": 37, "onset_of_direct_absorption_at_1_per_μm_eV": 5.24, "onset_above_band_gap_eV": 0.26, "onset_of_direct_absorption_at_10_per_μm_eV": 5.55, "direct_absorption_at_589_nm_per_μm": 0, "efficiency_of_an_ideal_solar_cell_0.5_μm_thick_by_direct_absorption_percent": 0.0}, "structure": {"cell": {"a": 8.458}, "sites": [["Ba", "8c", 0.25, 0.25, 0.25], ["Y", "4a", 0, 0, 0], ["Ta", "4b", 0.5, 0.5, 0.5], ["O", "24e", 0.2643, 0, 0]], "relaxed_in": "r²SCAN", "starting_structure": "a calculated one from the Materials Project"}, "ground_state": {"method": "r²SCAN", "program": "dft", "energy_above_hull_meV_per_atom": 0, "magnetic_order": "none"}, "notes_on_the_results": {"notes": ["Every transition is moved up by 0.98 eV, which makes the least direct gap 4.98 eV, as in HSE06. That is also its band gap.", "The transition across r²SCAN's least direct gap, at Γ, is forbidden or nearly so: its Kane energy 2|p|²/m is under 0.01 eV. The first transition at that point whose mean Kane energy is 1 eV or more lies 0.25 eV higher.", "Up to 12 eV, the mean ε₂, smoothed, has peaks of 5.5 at 6.9 eV, 5.7 at 7.9 eV and 5.1 at 11.5 eV.", "Spin–orbit coupling, which is left out, narrows the least direct gap by 0.06 eV, and may move the onsets by as much."]}, "run_times": {"this_property": ["HSE06 single point (10 atoms, 4×4×4 k-mesh): 11 s on 16 vCPUs (AMD EPYC).", "r²SCAN single point with independent-particle optics, 2 runs (10 atoms, 5×5×5 k-mesh): 5 s (1 k-point for the optics, 39 empty bands) and 62 s (53 empty bands) on 4 vCPUs.", "Together these used 7.4 vCPU-minutes."]}}